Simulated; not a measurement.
{"formula": "Ta12MoO33", "space_group": "C2", "property": "surface energy and band edges", "of": {"face": "(4 0 -3)", "terminations": ["O, with O at 0.09 Å, TaO2 at 0.31 Å, TaO2 at 0.59 Å, TaO at 0.86 Å, Ta (out of TaO2) at 1.10 Å, O at 2.15 Å, O at 2.37 Å, O at 2.66 Å, O (out of TaO2) at 2.95 Å and TaO at 4.10 Å beneath it as cut", "O, with O at 0.09 Å, TaO2 at 0.31 Å, TaO2 at 0.59 Å, O at 0.74 Å, TaO at 0.86 Å, TaO (out of TaO2) at 1.14 Å, Mo at 1.99 Å, O at 2.15 Å, O at 2.37 Å, O at 2.66 Å, 2 O (out of TaO2) at 2.87 Å, O at 3.24 Å and TaO at 4.10 Å beneath it as cut"]}, "method": {"name": "r²SCAN on a slab", "program": "dft"}, "notes": ["The cut isn't flat, but goes round some atoms.", "The cut breaks 15.9 Ta–O (2.14 to 2.31 Å) bonds per nm², for the two new faces together.", "The slab's two sides differ, so its energy and stress are their means, and any pair of numbers is in the order of the terminations.", "The slab is bare and stoichiometric. A learned potential (PET-OMat) chose its cut.", "The values leave out spin–orbit coupling.", "The remaining notes are on the crystal's structure and ground state.", "The gap in r²SCAN is typically 20 to 30% too narrow, by our tests."], "caution": "Some of these results are doubtful; see the notes after them.", "structure": {"cell": {"a": 22.381, "b": 3.821, "c": 17.799, "beta": 123.43}, "sites": [["Ta", "4c", 0.035, 0.0015, 0.2862], ["Ta", "4c", 0.0831, 0, 0.6192], ["Ta", "4c", 0.1305, 0.504, 0.2322], ["Ta", "4c", 0.1337, 0.9953, 0.955], ["Ta", "4c", 0.2016, 0.0007, 0.5263], ["Ta", "4c", 0.2474, 0.4982, 0.1372], ["Mo", "2a", 0, 0.2481, 0], ["O", "2b", 0, -0.0002, 0.5], ["O", "4c", 0.0241, 0.0008, 0.6738], ["O", "4c", 0.0337, 0.5005, 0.0982], ["O", "4c", 0.049, -0.0001, 0.8442], ["O", "4c", 0.0504, 0.5015, 0.2696], ["O", "4c", 0.0719, 0.999, 0.0135], ["O", "4c", 0.0898, 0.5, 0.6311], ["O", "4c", 0.1058, 0.002, 0.2307], ["O", "4c", 0.1225, 0.0011, 0.4029], ["O", "4c", 0.1472, 0.0004, 0.5739], ["O", "4c", 0.1492, 0.4976, 0.9905], ["O", "4c", 0.1751, -0.0009, 0.7498], ["O", "4c", 0.1786, 0.4992, 0.1748], ["O", "4c", 0.1969, -0.0015, 0.9183], ["O", "4c", 0.2074, 0.501, 0.3491], ["O", "4c", 0.2218, 0.5008, 0.5189], ["O", "4c", 0.2233, -0.0019, 0.1013]], "relaxed_in": "r²SCAN", "starting_structure": "a calculated one from the Materials Project", "slab": {"atoms": 184, "thickness_A": 20.3, "surface_cell": {"a": 3.82, "b": 32.88, "gamma": 86.7}}}, "values": {"mean_surface_energy_J_per_m2": null, "ionisation_energy_eV": null, "electron_affinity_eV": null}, "ground_state": {"method": "r²SCAN", "program": "dft", "energy_above_hull_meV_per_atom": 0, "magnetic_order": "none"}, "notes_on_the_results": {"notes": ["As cut, the slab has an electric field inside, from a polar cut or from charge that passes between its sides, and it wasn't relaxed. Another termination of this face needn't have one. Such a field tilts a slab's levels, and makes its energy depend on its thickness. So its figures are unreliable, and none is given as a value."], "on_the_method": {"known_error": "None applies, since it gives no value."}}, "run_times": {"this_property": ["The learned potential PET-OMat, first guess at the structure, which DFT may not use (46 atoms): 11 s on 4 vCPUs (Intel Xeon).", "The learned potential PET-OMat, screening and relaxations of candidate slabs, 8 runs: from 11 s (at most 128 atoms) to 13 min (at most 200 atoms, 7 faces) on 16 vCPUs, summing to 48 min.", "r²SCAN relaxation in a fixed cell (92 atoms, 5 k-points, cell with vacuum, 11 steps): 65 s on 16 vCPUs (AMD EPYC).", "r²SCAN single point, 3 runs: from 58 s (46 atoms, 28 k-points) to 3.3 min (92 atoms, 12 k-points, cell with vacuum) on 4 vCPUs, summing to 6.3 min.", "r²SCAN single point (46 atoms, 360 k-points): 11 s on one H100 GPU.", "r²SCAN single point (46 atoms, 390 k-points): 5.5 min on 16 vCPUs (AMD EPYC).", "r²SCAN relaxation in a fixed cell (138 atoms, 5 k-points, cell with vacuum, 11 steps): 2.4 min on 16 vCPUs (AMD EPYC).", "r²SCAN single point, 17 runs: from 19 s (46 atoms, 24 k-points) to 19 min (184 atoms, 30 k-points, cell with vacuum) on 16 vCPUs, summing to 68 min.", "r²SCAN single point, 2 runs (230 atoms, 20 k-points, cell with vacuum): 8.4 to 10 min each on 32 vCPUs (AMD EPYC).", "r²SCAN single point with band energies, 3 runs: from 15 s (46 atoms, 24 k-points, bands at 1 k-point) to 4.5 min (138 atoms, 12 k-points, bands at 15 k-points, cell with vacuum) on 16 vCPUs, summing to 5.2 min.", "HSE06 single point with band energies (46 atoms, 24 k-points, bands at 2 k-points): 83 s on 32 vCPUs (AMD EPYC).", "HSE06 single point (92 atoms, 4 k-points, cell with vacuum): 3.4 min on 16 vCPUs (AMD EPYC).", "Together these used 47 vCPU-hours and 11 s of an H100.", "These runs were for 7 cuts of its faces together."]}}